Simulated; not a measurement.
{"formula": "CuNi2Se4", "space_group": "Fd-3m", "property": "relaxed structure and formation energy", "method": {"name": "r²SCAN", "program": "dft", "known_error": "On magnetic metals in our tests, it missed measured formation enthalpies by 0.08 eV per atom and volumes by 2% on average. Its competing phases and elements may have used any of our builds. Put on one zero, their energies agreed within 0.13 meV per atom in nine of ten, but about one magnetic run in fifty ended in another state."}, "notes": ["A learned potential took the relaxation's first steps, and DFT finished it. No distortion of lower symmetry was looked for, except any that an order of spins or orbitals brings, so the crystal may be unstable against one.", "The hull is built from a list of measured and predicted phases of these elements, in the same method. Most of those were relaxed by a learned potential and then loosely by DFT, which in a few left the potential's cell as it was.", "In our tests the cohesive energies of 22 transition metals missed by 0.4 eV per atom on average, and a compound carries its elements' errors in proportion.", "The states at the Fermi level are averaged over about 0.1 eV.", "The formation energy is relative to fcc Cu, ferromagnetic fcc Ni and trigonal Se.", "Our list of phases has no other structure of this formula, so none was compared.", "Without a U, r²SCAN can turn an insulating sulfide or selenide with moments into a metal, as r²SCAN did GaV₄S₈ in our tests, though most such metals had no gap in HSE06 either.", "r²SCAN can give a metal moments that are too large, or that the real one lacks, and can choose the wrong order."], "structure": {"origin_choice": 2, "cell": {"a": 10.077}, "sites": [["Cu", "8a", 0.125, 0.125, 0.125], ["Ni", "16d", 0.5, 0.5, 0.5], ["Se", "32e", 0.2607, 0.2607, 0.2607]], "relaxed_in": "r²SCAN", "before_relaxation": {"source": "a calculated one from the Alexandria database", "space_group": "Fd-3m", "origin_choice": 2, "cell": {"a": 10.139}, "sites": [["Cu", "8a", 0.125, 0.125, 0.125], ["Ni", "16d", 0.5, 0.5, 0.5], ["Se", "32e", 0.2618, 0.2618, 0.2618]]}}, "values": {"formation_energy_eV_per_atom": -0.337, "energy_above_hull_meV_per_atom": 0, "cohesive_energy_eV_per_atom": 3.67, "band_gap_eV": 0.0, "states_at_fermi_level_per_eV_per_atom": 0.46, "unenhanced_sommerfeld_coefficient_mJ_per_K2_per_mol_of_atoms": 1.09, "density_g_per_cm3": 6.45, "volume_Å3_per_atom": 18.27, "magnetic_order": "ferromagnetic", "kind_of_order_is_decided_in_this_method": true, "net_moment_μB_per_formula_unit": 1.16, "dimensions_of_bonding": 3, "is_polar": false, "nearest_neighbours_Å": {"Cu–Se": 2.37, "Ni–Se": 2.42}, "neighbours": {"Cu": "4 Se at 2.37 Å [CuSe₄ tetrahedron]", "Ni": "6 Se at 2.42 Å [NiSe₆ octahedron, angles 85 to 95°]", "Se": "1 Cu at 2.37 Å and 3 Ni at 2.42 Å"}, "shortest_distances_of_other_pairs_Å": {"Ni–Ni": 3.56}, "lowest_mixture_of_other_formulas": [{"formula": "CuNi5Se8", "space_group": "F-43m", "share_of_atoms": 0.667, "formation_energy_eV_per_atom": -0.349, "structure_is_from": "OQMD"}, {"formula": "CuSe", "space_group": "P-3m1", "share_of_atoms": 0.191, "formation_energy_eV_per_atom": -0.203, "structure_is_from": "our own calculations"}, {"formula": "NiSe2", "space_group": "Pa-3", "share_of_atoms": 0.143, "formation_energy_eV_per_atom": -0.325, "structure_is_from": "the Materials Project"}], "energy_above_that_mixture_meV_per_atom": -19}, "notes_on_the_results": {"notes": ["Through its 4 Se, Cu shares corners with 12 Ni. Through its 6 Se, Ni shares edges with 6 Ni, and corners with 6 Cu.", "The relaxed crystal is itself among the listed phases, one from Alexandria."]}, "run_times": {"relaxation_and_ground_state": ["The learned potential PET-OMat, first guess at the structure, which DFT may not use (14 atoms): 11 s on 4 vCPUs (AMD EPYC).", "r²SCAN single point, 4 runs (14 atoms): from 16 s (6×6×6 k-mesh, light settings) to 60 s (7×7×7 k-mesh, spin-polarised) on 4 vCPUs (Intel Xeon), summing to 2.3 min.", "r²SCAN single point, 4 runs (spin-polarised): from 22 s (14 atoms, 6×6×6 k-mesh, light settings) to 87 s (28 atoms, 108 k-points, light settings) on 16 vCPUs (Intel Xeon), summing to 3.3 min.", "r²SCAN relaxation, 2 runs (14 atoms, 6×6×6 k-mesh, spin-polarised): 14 s (4 steps) and 24 s (5 steps) on 16 vCPUs.", "r²SCAN single point (28 atoms, 108 k-points, spin-polarised, light settings): 2.6 min on 16 vCPUs (Intel Xeon).", "r²SCAN single point with band energies (14 atoms, 7×7×7 k-mesh, bands at 47 k-points, spin-polarised): 19 s on 16 vCPUs (Intel Xeon).", "Together these used 2.0 vCPU-hours."]}}